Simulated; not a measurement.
{"step": "CH3NCH* + O* → CH3NC* + OH*", "face": "Mo(111)", "about": "Part of a network of reactions for the thermal atomic layer deposition of Mo on itself. The slab was cut from the crystal at rev-vdW-DF2's lattice (a = 3.149 Å), and is 9.7 Å thick, with its lowest 50% of atoms held. In rev-vdW-DF2 its surface energy is 8% above that of the lowest face that was tried, (110). In rev-vdW-DF2's tests of this slab with Cl, CO and an adatom, a finer k-mesh than the energies' moved an energy of adsorption by up to 0.03 eV (1.5%), a wider cell (where the site was the same) by 0.010 eV (0.6%), and more held layers by 0.06 eV (3.7%), where the percentages are of those energies' mean size.", "method": "Plane-wave PAW DFT in our DFT code. rev-vdW-DF2 made the structures and vibrations, from starts that learned potentials proposed, and r²SCAN+rVV10, optB88-vdW and RPBE are single points on those structures. optB88-vdW is close kin to rev-vdW-DF2, so their agreement shows little, and RPBE has no dispersion, so it binds large fragments too weakly. A star marks what is adsorbed. Each fragment is alone in its cell on a clean face, where a film that grows is crowded and rough. Energies are electronic, with no zero-point energy unless they say so. The slab is Mo84, with its lowest 42 atoms held, in a cell of 1.20 nm² by 27.5 Å, with a dipole correction. Its k-mesh is 2×2 shifted for structures and 3×3 shifted for energies, which are extrapolated from a Gaussian smearing of 0.2 eV. Each energy had a search for lower electronic states. rev-vdW-DF2's also tested for a magnet, and the other methods have spin only where it found one. Wavenumbers are with the slab held still, so by the reduced mass the stretch of a bond to one of its atoms is too low, by up to about half where that atom is much the lighter. Reactants and products are each at their lowest found, and apart, from runs that aren't among those timed here. Atoms count as bonded within 1.22 times the sum of their covalent radii plus 0.1 Å, and hollows of different stacking aren't told apart.", "search": "The learned potential PET-MAD began 18 scans and 40 guesses with the bonds half made, and refined the lowest, which it also tried at 24 other places. Another learned potential climbed from 32 copies of the lowest tops. DFT tried 3 of the lowest paths, and a lower one may exist. Moves between sites and conformers are taken to be faster than the step. One calculator jumped between all these structures, which is the likely cause of any warning on its trajectory's energy.", "known_errors": ["Against 15 barriers of small molecules on Ru, Rh, Ir and NiAl, derived from measurements (three are those of functionals that match molecular beams, one of them RPBE), the mean absolute error was 0.41 eV (46% of the mean size) in rev-vdW-DF2, 0.50 (55%) in r²SCAN+rVV10, 0.35 (39%) in optB88-vdW and 0.16 (18%) in RPBE. On average rev-vdW-DF2 put the 7 from the gas 0.56 eV (77%) too low, the 5 splittings on the surface 0.29 eV (31%) too low and the 3 recombinations 0.28 eV (22%) too high. In rev-vdW-DF2, 29 differences between them of over 0.2 eV (0.87 on average) were 58% off, and 86% had the right sign. So rev-vdW-DF2 missed our pass mark (0.2 eV and 25%, with differences under 50% off and 85% right in sign). RPBE met it. Trends between faces are barely tested. No measured case had a halogen, a precursor or a large ligand, or was on Mo or a silicide.", "A random 162 steps were searched again on PET-MAD alone, about three times as hard and from another seed. In rev-vdW-DF2 its top was over 0.1 eV lower (about 14% of a typical barrier) in 24, and that much higher in 11. Only 10 of the lower ones were converged saddles that lead to the products, and those were at most 0.5 eV lower.", "As a test of the program alone, VASP made r²SCAN+rVV10 single points on the same structures for 1099 steps of smaller fragments without spin. Its barriers differed from our DFT code's by a mean 0.004 eV (0.6% of their mean size), and by at most 0.03."], "outcome": "The top is a saddle that was converged on DFT's forces, with a negative curvature along its mode. DFT relaxations from its two sides gave the structures before and after it. Those could stop at 0.05 eV/Å, so either may be a shelf and no true minimum.", "top_above_the_reactants_eV": {"rev-vdW-DF2": 0.77, "r²SCAN+rVV10": 0.84, "optB88-vdW": 0.79, "RPBE": 0.55, "range": "0.29 eV, 39% of their mean size (0.07 eV without RPBE)"}, "reaction_energy_eV": {"rev-vdW-DF2": 0.23, "r²SCAN+rVV10": 0.22, "optB88-vdW": 0.22, "RPBE": -0.02, "range": "0.25 eV, 145% of their mean size (0.01 eV without RPBE)", "signs": "too near zero to tell"}, "rates": {"about": "By transition-state theory, at kT/h over the highest in free energy of the top and the two sides, with no tunnelling, diffusion or count of equivalent paths. Where two fragments meet, a constant is per site, and is to be multiplied by both coverages. The adsorbate's atoms vibrate harmonically on a rigid slab, with imaginary modes and those under 50 cm⁻¹ raised to that, which understates the entropy of what is loosely bound.", "°C": [200, 300, 400], "forward": {"rev-vdW-DF2_zero_point_change_to_the_top_eV": -0.1, "rev-vdW-DF2_prefactor_over_the_top_at_300_°C_per_s": "2.8e+12", "log10_rate_constant_per_s": {"rev-vdW-DF2": [5.3, 6.6, 7.5], "r²SCAN+rVV10": [4.5, 5.9, 6.9], "optB88-vdW": [5.1, 6.4, 7.3], "RPBE": [7.6, 8.5, 9.1], "range": [3.1, 2.6, 2.2], "range_without_RPBE": [0.8, 0.7, 0.6]}}, "backward": {"rev-vdW-DF2_zero_point_change_to_the_top_eV": -0.11, "rev-vdW-DF2_prefactor_over_the_top_at_300_°C_per_s": "1.7e+12", "log10_rate_constant_per_s": {"rev-vdW-DF2": [7.7, 8.5, 9.0], "r²SCAN+rVV10": [6.8, 7.8, 8.4], "optB88-vdW": [7.3, 8.2, 8.8], "RPBE": [7.4, 8.2, 8.8], "range": [0.9, 0.7, 0.6], "range_without_RPBE": [0.9, 0.7, 0.6]}}}, "in_rev-vdW-DF2": {"apart": {"CH3NCH*": "C to 4 Mo; N to 3 Mo", "O*": "O to 4 Mo", "CH3NC*": "C to 4 Mo; N to 3 Mo", "OH*": "O to 2 Mo"}, "along_the_path": {"before": {"eV_against_the_top_on_the_structures_mesh": -0.43, "parting_C1–H2_Å": 1.13, "forming_H2–O8_Å": 2.23, "bonded": "C to 4 Mo; N to 2 Mo; O to 2 Mo"}, "top": {"eV_against_the_top_on_the_structures_mesh": 0.0, "parting_C1–H2_Å": 1.36, "forming_H2–O8_Å": 1.29, "bonded": "C to 4 Mo; N to 2 Mo; O to 2 Mo"}, "after": {"eV_against_the_top_on_the_structures_mesh": -0.44, "parting_C1–H2_Å": 2.43, "forming_H2–O8_Å": 0.98, "bonded": "C to 3 Mo; N to 2 Mo; O to 2 Mo"}}, "at_the_top": {"bonds_to_the_slab_Å": {"C1–Mo(s)": [2.18, 2.22, 2.25, 2.66], "N3–Mo(s)": [2.1, 2.22], "O8–Mo(s)": [2.02, 2.08]}, "own_bonds_Å": {"C1–H2": 1.36, "C1–N3": 1.39, "N3–C4": 1.46, "C4–H5": 1.1, "C4–H6": 1.1, "C4–H7": 1.1}, "bader_charge_e": -1.9, "bader_charges_e": {"C1": -0.42, "H2": 0.39, "N3": -1.17, "C4": 0.33, "H5": 0.02, "H6": 0.01, "H7": 0.02, "O8": -1.08}, "work_function_eV": {"clean": 4.27, "with_it": 4.06}, "d_band_centre_of_the_bonded_atoms_when_clean_eV": -0.16, "largest_move_of_a_slab_atom_Å": 0.14, "wavenumbers_cm-1": "1351i 111 141 156 225 281 298 338 351 494 541 583 916 952 1076 1119 1182 1255 1386 1428 1432 2910 2971 3019", "structure_Å": "C1 0.00 0.00 0.61; H2 1.20 0.31 1.17; N3 -0.99 -0.73 1.25; C4 -1.35 -0.45 2.64; H5 -2.25 -1.02 2.90; H6 -1.55 0.62 2.79; H7 -0.52 -0.75 3.31; O8 2.47 0.53 1.20; Mo(s) 0.79 -0.44 -1.45; Mo(s) -1.83 0.07 -0.64; Mo(s) -0.02 2.11 0.06; Mo(s) -0.88 -2.44 0.03; Mo(s) 2.58 1.53 -0.62; Mo(s) 3.32 -0.92 0.07"}}, "run_times": ["a search for a fragment's poses with the learned potential PET-MAD (91 atoms): 545 s on 16 vCPUs (AMD EPYC).", "a search for a step's saddles with the learned potential PET-MAD (92 atoms): 1,664 s on 16 vCPUs (Intel Xeon).", "rev-vdW-DF2 search for a saddle and its ends in our DFT code, with the learned potential PET-MAD choosing the steps (92 atoms): 1,390 s on 16 vCPUs (Intel Xeon).", "rev-vdW-DF2 relaxation of a slab in our DFT code (84 atoms): 71 s on 16 vCPUs (Intel Xeon).", "rev-vdW-DF2 single point on a slab in our DFT code, with a search for lower electronic states, 3 runs (84 to 92 atoms): 73 to 2,090 s each on 16 vCPUs (AMD EPYC, Intel Xeon).", "r²SCAN+rVV10 single point on a slab in our DFT code, with a search for lower electronic states, 2 runs (84 to 92 atoms): 220 to 349 s each on 16 vCPUs (AMD EPYC, Intel Xeon).", "optB88-vdW single point on a slab in our DFT code, with a search for lower electronic states, 2 runs (84 to 92 atoms): 70 to 297 s each on 16 vCPUs (AMD EPYC, Intel Xeon).", "RPBE single point on a slab in our DFT code, with a search for lower electronic states, 2 runs (84 to 92 atoms): 64 to 80 s each on 16 vCPUs (AMD EPYC).", "searches for saddles and their ends with a learned potential, and not DFT (92 atoms): 22 s on one shared H100.", "rev-vdW-DF2 force constants of an adsorbate by finite differences in our DFT code, 2 runs (92 atoms): 666 to 2,119 s each on 16 vCPUs (AMD EPYC, Intel Xeon)."]}